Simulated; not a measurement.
{"formula": "NbSbO4", "space_group": "Pnna", "property": "the electronic and static permittivities, Born charges and optical vibrations at Γ", "method": {"name": "the dielectric response, starting from the crystal as relaxed in revPBE", "program": "our DFT code", "run_in": "revPBE", "as_run": ["Our DFT code calculated the response to a field and the vibrations at Γ by perturbation theory in revPBE, for the relaxed crystal."], "by_quantity": ["birefringence: revPBE, of the electrons alone, at long wavelengths; in size", "refractive index: revPBE, of the electrons alone, at long wavelengths"], "in_general": "Perturbation theory gives the electronic permittivity and, except in most magnets, the Born charges. Where it can't take the ground state's functional, another stands in. Harmonic vibrations give the ions' part. Against measurements, r²SCAN's electronic permittivity was typically 5% off (HSE06's 2%), at worst 31% high or 66% low, and the top frequency 3%. Across 120 crystals, r²SCAN's static permittivity was typically 4% off below 20, and 21% above. Our DFT code gives the electrons' response and force constants. A repeat uses VASP. Our own scripts take slopes where runs give only forces or Berry phases, impose symmetry and sum rules, find the modes, and apply Gonze and Lee's formulas."}, "notes": ["Our DFT code calculated the response to a field and the vibrations at Γ by perturbation theory in revPBE, for the relaxed crystal."], "caution": "Some of these results are doubtful; see the notes after them.", "values": {"electronic_permittivity": 5.61, "static_permittivity": null, "refractive_index": 2.368, "birefringence": 0.043, "lowest_optical_vibration_at_Γ_in_cm⁻¹": 21, "highest_vibration_at_Γ_without_the_longitudinal_shift_in_cm⁻¹": 874, "highest_vibration_at_Γ_with_the_longitudinal_shift_in_cm⁻¹": 874}, "structure": {"cell": {"a": 5.729, "b": 12.076, "c": 5.116}, "sites": [["Nb", "4d", 0.1377, 0.25, 0.25], ["Sb", "4c", 0.25, 0, 0.6831], ["O", "8e", 0.0792, 0.0948, 0.411], ["O", "8e", 0.1582, 0.7022, 0.5042]], "relaxed_in": "revPBE", "starting_structure": "a measured one from the Crystallography Open Database"}, "notes_on_the_results": {"notes": ["Electronic permittivity ε∞, with the ions held: 5.74 along a, 5.54 along b and 5.55 along c, with a mean of 5.61. Well below the gap and above the vibrations, the mean gives a refractive index of 2.368, and the birefringence is 0.043.", "Born charges in e, as means over directions: Nb +7.17 (principal values +6.66, +6.78 and +8.09), Sb +4.03 (principal values +3.22, +4.05 and +4.84), O1 −2.73 (principal values −4.36, −2.96 and −0.87), O2 −2.88 (principal values −5.72, −1.77 and −1.14).", "The static permittivity is too unsure to count as a result. A polar vibration, at 21 cm⁻¹, is too near zero to tell whether the crystal would distort, since for such a vibration a real frequency under 22 cm⁻¹ can't be told from an imaginary one. As calculated, the static permittivity would be 25.8 along a, 348 along b and 26.8 along c, with a mean of 133. The polar vibrations' mean frequency, weighted by what each adds and taken over inverse squares, is only roughly 24 cm⁻¹.", "Optical vibrations at Γ, without the longitudinal shift, run from 21 to 874 cm⁻¹, and number 69. The lowest one's kinetic energy is 67% Sb and 28% O, and the highest one's 96% O. With the field that a long polar wave brings, the polar vibrations reach 781 cm⁻¹ at most, so the highest frequency is still the 874 of one that isn't polar."], "on_the_method": {"caveats": ["The static permittivity is too unsure to count as a result. A polar vibration, at 21 cm⁻¹, is too near zero to tell whether the crystal would distort, since for such a vibration a real frequency under 22 cm⁻¹ can't be told from an imaginary one."]}}, "run_times": {"this_calculation": ["Our DFT code, revPBE DFPT Γ-point phonons, permittivity and Born charges with their ground state (24 atoms, 48 k-points, further k-points of its own for the field's response): 3.1 min on 16 vCPUs (Intel Xeon).", "Our DFT code, revPBE DFPT Γ-point phonons with their ground state (24 atoms, 168 k-points): 4.9 min on 16 vCPUs (Intel Xeon).", "Together these used 2.1 vCPU-hours."]}}